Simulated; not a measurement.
{"formula": "Tl2S", "space_group": "R3", "property": "refractive index and optical absorption", "method": {"name": "r²SCAN+rVV10 by independent particles, moved to HSE06's gap, without excitons, local fields, phonons or spin–orbit coupling", "program": "dft", "known_error": "In our tests on 54 crystals with direct gaps over 1.2 eV, it missed the refractive index measured below the gap by 3% on average, while Abbe numbers were about a quarter too high, and absorption near the edge was often only half the measured."}, "notes": ["Local fields would lower the index and the absorption most for light polarised perpendicular to its layers. In our tests on four layered semiconductors, that index less the one within the layers was 0.2 to 0.6 too high, so a large birefringence may be half the real one, and a small one many times too small or of the wrong sign. If p, d or f levels of Tl form a band edge, spin–orbit coupling mixes them, which can brighten a weak or forbidden transition, though not one that parity forbids.", "The onsets share the error of HSE06's gap. In our tests on 150 semiconductors to which it gave 1 to 4 eV, HSE06 missed the measured gap by 0.3 eV on average, and was up to about 1 eV too narrow in ionic ones.", "Coordinates of k are in the reciprocal axes of the conventional cell.", "The remaining notes are on the crystal's structure and ground state.", "Without spin–orbit coupling, a narrow gap in r²SCAN+rVV10 of a compound of Sb, Te, Hg or Tl can be too wide as well as too narrow.", "With spin–orbit coupling a gap in r²SCAN+rVV10 is usually too narrow, so it needn't be nearer the real one than the gap without."], "caution": "Some of these results are doubtful; see the notes after them.", "structure": {"cell": {"a": 12.185, "c": 18.175}, "sites": [["Tl", "9b", 0.0758, 0.8754, 0], ["Tl", "9b", 0.0918, 0.5611, 0.9788], ["Tl", "9b", 0.0926, 0.5666, 0.3093], ["Tl", "9b", 0.197, 0.4231, 0.8488], ["Tl", "9b", 0.202, 0.0775, 0.8268], ["Tl", "9b", 0.2041, 0.0809, 0.4933], ["S", "3a", 0, 0, 0.1147], ["S", "3a", 0, 0, 0.3818], ["S", "3a", 0, 0, 0.7142], ["S", "9b", 0.0021, 0.6601, 0.1021], ["S", "9b", 0.0074, 0.3413, 0.7239]], "relaxed_in": "r²SCAN+rVV10", "starting_structure": "a measured one from the Crystallography Open Database"}, "values": {"refractive_index_at_long_wavelengths": 3.43, "electronic_permittivity": 11.8, "refractive_index_at_589_nm": 4.4, "refractive_index_at_589_nm_by_polarisation": {"across c": 4.28, "along c": 4.63}, "birefringence_at_long_wavelengths": 0.102, "birefringence_at_589_nm": 0.347, "abbe_number": null, "onset_of_direct_absorption_at_1_per_μm_eV": 1.55, "onset_above_band_gap_eV": 0.2, "onset_of_direct_absorption_at_10_per_μm_eV": 1.8, "direct_absorption_at_589_nm_per_μm": 22, "efficiency_of_an_ideal_solar_cell_0.5_μm_thick_by_direct_absorption_percent": 26.3}, "ground_state": {"method": "r²SCAN+rVV10", "program": "dft", "energy_above_hull_meV_per_atom": 0, "magnetic_order": "none"}, "notes_on_the_results": {"notes": ["Every transition is moved up by 0.22 eV, which makes the least direct gap 1.50 eV, as in HSE06. The band gap in HSE06 is 1.35 eV, and without phonons nothing is absorbed between the two.", "The transition across r²SCAN+rVV10's least direct gap, at a point near k = (0.12, 0.16, 0.35), is weak: its Kane energy 2|p|²/m is 0.03 eV, as a mean over polarisations (0.01 across c and 0.08 along c). The first transition at that point whose mean Kane energy is 1 eV or more lies 0.50 eV higher.", "The polarisations' onsets lie close together: their spread, from where one reaches 1 per μm to where all do, is 0.02 eV.", "Up to 9 eV, the mean ε₂, smoothed by 0.1 eV, has a peak of 18 at 3.6 eV.", "Light of 589 nm lies above the direct gap, so the index there is the real part of a complex one, which we haven't tested and which can change fast with the wavelength. The mean index doesn't rise from 656 nm to 486, where it is 4.44 and 4.12, so it has no Abbe number.", "Sunlight (AM1.5G) offers 34.8 mA/cm² above the band gap of 1.35 eV, of which a film 500 nm thick on a mirror, with no reflection at its front, absorbs 27.3 by direct transitions. With only the radiative loss of a perfect absorber with that gap, a film's efficiency would be 26.3%.", "Spin–orbit coupling, which is left out, narrows the least direct gap by 0.16 eV, and may move the onsets by as much.", "The remaining notes are on the crystal's structure and ground state.", "The ground state's band edges weren't searched for again with spin–orbit coupling, so its gap with that may be too wide."]}, "run_times": {"this_property": ["HSE06 single point with band energies (27 atoms, 3×3×3 k-mesh, bands at 4 k-points): 59 s on 32 vCPUs (AMD EPYC).", "r²SCAN+rVV10 single point with independent-particle optics, 2 runs (27 atoms, 3×3×3 k-mesh): 40 s (1 k-point for the optics, 42 empty bands) and 6.6 min (137 empty bands, k·p interpolation between the k-points) on 16 vCPUs.", "Together these used 2.5 vCPU-hours."]}}